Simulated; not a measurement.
{"material": "amorphous SiO₂/largely crystalline HfO₂ with an oxide layer of 50% Nb and 50% Tl", "family": "dipole layers between amorphous silica and largely crystalline hafnia", "design": {"dopant": "Nb", "codopant": "Tl", "share": 50}, "added_cations_1e14_per_cm2": {"Nb": 3.63, "Tl": 3.63}, "method": "Learned potentials made this structure. NEP89 quenched the two films, and PET-MAD relaxed them, and then, with every mass set to 25 u, melted the middle of the stack at 5000 K, held it at 3200 K for 4.5 ps, cooled it to 1400 K in 9 ps and then to 100 K, and relaxed it. r²SCAN at 500 eV (PAW, Γ point, dipole correction) then relaxed it for up to 12 steps, towards 0.12 eV/Å. Atoms tagged 0 stayed where the potentials put them, and those tagged 2 moved as one body. The undoped stacks' and crystalline oxides' values were calculated beforehand in the DFT code, with the same PAW files. A threshold shift is the vacuum step of a blank, which is the same stack with a layer of HfO₂, less this stack's.", "check_against_measurements": "This method missed its check: for six elements, differences between mean shifts were 0.32 V off, where 0.25 was allowed and predicting no change gives 0.44. That supports a large change's direction, and not its size. The other quantities are unchecked. No measured shift was compared for Nb. No measured shift was compared for Tl.", "limits": "There is no silicon channel, gate metal or fixed charge, and the layer was put at the interface by hand. The potentials have no explicit long-range electrostatics. PET-MAD's energies favour large dipoles more than r²SCAN's do, so it probably exaggerates differences between layers. The slab's free faces can set its gap. The melt's height is fixed by an assumed volume for each oxide, which the added thickness mostly repeats.", "note": "This is one small glass. Its step scatters from glass to glass by 0.6 to 1.2 V, depending on the layer, so only the mean of many is a prediction. A state's shares are as the DFT code divides it among the atoms, and another division would give other shares.", "zero_of_the_shifts": "The blank only adds HfO₂ to HfO₂, which should shift nothing, yet its vacuum step lies 0.26 ± 0.05 V from that of the stack with no layer, for an unknown cause. So the zero of these shifts is unsure by about that much, and those from the blank were mostly more negative than the measured ones.", "threshold_shift_of_all_cells_V": {"mean": -0.577, "standard_error": 0.077, "cells": 125, "mean_from_the_stack_with_no_layer": -0.313}, "r2SCAN": {"vacuum_step_hafnia_less_silica_eV": -1.511, "slab_gap_eV": 2.378, "highest_filled_state_shares": {"O": 0.73, "Si": 0.04, "Hf": 0.0, "Tl": 0.23, "Nb": 0.0}, "lowest_empty_state_shares": {"O": 0.34, "Si": 0.01, "Hf": 0.03, "Tl": 0.01, "Nb": 0.62}, "threshold_shift_V": 0.216, "largest_force_left_eV_per_angstrom": 0.077, "dopants": {"Nb": {"effective_coordination_number": 4.41, "oxygen_bond_angstrom": 1.906, "share_of_its_oxygens_on_Si": 0.29, "share_of_its_oxygens_on_Hf": 0.47}, "Tl": {"effective_coordination_number": 3.7, "oxygen_bond_angstrom": 2.691, "share_of_its_oxygens_on_Si": 0.6, "share_of_its_oxygens_on_Hf": 0.2}}, "Si_O_Si_bridges": 43, "oxygens_on_one_Si": 10, "O_O_bonds": 0}, "structure_from_the_learned_potentials": {"cell_angstrom": [10.5, 10.5, 29.0], "elements": "O O Si O O O O Si O O O Si O O O Si O Si Si O O O O O O O Si O Si Si O O O Si O O Si O Si O Si O O O O Si O O Si O Si O O O O Si O O Si O O Si Si O O Si Si O Si Si O O O O Hf O O O O O O O O O Hf Hf O Hf Hf O O Hf O Hf O O O Hf O Hf Hf O O O O O O Hf Hf O O O Hf Hf O O Hf O Hf O O Hf O O O Hf O O O O Hf Hf O Hf O O O Hf O O O O Hf Hf Tl O O O O O O O O Tl Tl Nb Nb O O O O Tl Nb Nb", "tags": "10001001100001100100101100100110101011111001100111110011100001001111001122121112221222121112211211212121222122111212121122221221111222112111212111111111111111111111", "positions_angstrom": [[6.364, 9.039, 9.703], [10.329, 9.98, 5.234], [3.38, 1.358, 5.937], [6.757, 5.049, 8.131], [0.715, 9.626, 9.769], [6.169, 8.656, 5.434], [4.841, 9.188, 7.616], [2.842, 7.953, 10.827], [4.678, 4.698, 12.367], [3.032, 5.545, 5.009], [8.821, 7.913, 5.31], [7.364, 7.682, 5.977], [7.902, 3.769, 6.162], [8.04, 7.007, 9.996], [5.922, 2.842, 13.95], [0.332, 0.782, 6.052], [10.494, 8.426, 7.342], [4.075, 2.088, 8.975], [10.331, 9.633, 8.431], [9.469, 2.91, 8.158], [0.341, 2.613, 10.541], [4.723, 3.605, 8.758], [4.919, 5.931, 10.007], [5.033, 0.812, 9.401], [10.488, 4.592, 6.454], [1.016, 7.548, 5.043], [10.246, 3.603, 9.416], [3.54, 8.05, 5.671], [9.413, 3.357, 6.597], [4.939, 6.146, 11.633], [9.608, 10.031, 16.781], [0.295, 0.471, 7.656], [2.927, 2.278, 10.096], [10.304, 8.426, 5.712], [2.042, 6.894, 9.993], [1.853, 0.997, 5.616], [0.754, 9.792, 11.396], [6.282, 6.771, 12.261], [2.263, 3.092, 14.183], [5.885, 5.407, 14.594], [1.767, 2.149, 11.211], [9.912, 2.078, 5.73], [6.963, 6.157, 5.673], [6.874, 4.503, 10.557], [0.999, 4.479, 8.908], [3.625, 4.202, 5.775], [1.872, 6.428, 7.174], [1.819, 8.676, 11.905], [7.681, 8.314, 9.093], [3.743, 9.078, 10.04], [5.764, 4.709, 9.357], [1.548, 0.668, 11.722], [3.558, 1.579, 7.544], [3.666, 2.724, 5.085], [3.62, 3.897, 14.61], [4.959, 9.672, 9.171], [3.789, 7.206, 11.962], [4.324, 0.111, 5.47], [2.386, 6.914, 5.69], [5.187, 4.408, 6.142], [7.48, 7.823, 7.576], [8.137, 5.553, 10.73], [4.714, 9.126, 6.015], [2.556, 3.998, 6.998], [9.894, 9.667, 12.207], [6.104, 1.83, 15.211], [5.036, 4.224, 13.881], [2.176, 2.986, 12.553], [6.7, 4.818, 6.519], [1.29, 4.928, 7.41], [9.348, 4.731, 10.084], [8.807, 9.492, 9.017], [6.345, 5.765, 23.927], [1.095, 8.519, 22.166], [2.759, 3.352, 18.742], [1.087, 5.791, 21.975], [2.189, 1.723, 15.041], [8.252, 2.102, 18.363], [9.867, 4.658, 20.3], [4.599, 8.521, 22.155], [4.598, 0.546, 21.97], [6.345, 0.515, 23.922], [6.209, 8.25, 16.505], [2.843, 5.766, 23.921], [9.848, 9.639, 22.464], [8.093, 1.802, 23.559], [6.387, 4.689, 20.268], [8.094, 7.051, 23.557], [1.083, 0.845, 19.905], [3.851, 1.778, 17.916], [8.153, 7.774, 18.356], [4.595, 1.804, 23.553], [4.594, 3.27, 22.164], [4.544, 0.707, 19.847], [6.346, 9.973, 20.361], [9.845, 8.204, 23.991], [4.454, 7.321, 18.184], [7.943, 0.753, 19.928], [6.343, 8.206, 23.978], [4.575, 5.994, 19.799], [4.595, 7.056, 23.548], [4.653, 9.84, 18.361], [6.343, 2.956, 23.988], [2.843, 4.648, 20.321], [1.091, 3.267, 22.164], [9.842, 5.762, 23.927], [8.101, 8.516, 22.166], [10.0, 8.641, 18.553], [9.84, 4.386, 22.457], [9.842, 2.954, 23.984], [6.292, 7.158, 19.823], [2.833, 7.146, 20.073], [8.099, 6.146, 19.818], [2.841, 4.387, 22.457], [9.895, 7.182, 20.061], [2.848, 8.205, 23.978], [2.826, 8.627, 18.568], [9.848, 0.513, 23.936], [9.917, 3.374, 18.712], [1.097, 7.434, 18.198], [2.842, 2.955, 23.984], [2.848, 9.638, 22.453], [8.1, 0.54, 21.979], [4.596, 5.791, 21.971], [9.215, 2.65, 13.427], [1.093, 1.802, 23.556], [2.849, 0.514, 23.92], [8.606, 5.725, 12.271], [2.901, 9.885, 20.3], [9.528, 2.538, 16.383], [6.45, 3.512, 18.468], [6.345, 4.387, 22.458], [8.091, 3.262, 22.164], [1.092, 7.053, 23.555], [9.847, 1.954, 20.18], [1.022, 4.041, 14.648], [8.092, 5.79, 21.975], [1.109, 6.059, 19.83], [4.903, 0.767, 15.274], [1.144, 9.941, 18.519], [1.09, 0.544, 21.975], [2.801, 9.31, 16.55], [6.351, 9.639, 22.453], [3.284, 0.674, 16.343], [1.006, 5.8, 11.768], [6.385, 2.63, 16.594], [2.849, 1.963, 20.22], [7.999, 7.888, 14.269], [7.383, 10.35, 18.062], [8.646, 5.162, 14.894], [1.121, 4.639, 18.35], [4.589, 4.423, 18.376], [9.626, 9.911, 20.145], [4.102, 7.536, 15.233], [10.495, 8.544, 14.352], [9.674, 3.615, 14.794], [8.398, 0.869, 16.738], [7.475, 0.889, 15.075], [6.161, 2.002, 19.771], [8.156, 4.689, 18.342], [1.087, 2.17, 18.318], [7.927, 0.558, 12.081], [7.477, 6.312, 13.751], [6.206, 8.515, 18.223]]}, "structure_after_r2SCAN": {"cell_angstrom": [10.5, 10.5, 29.0], "elements": "O O Si O O O O Si O O O Si O O O Si O Si Si O O O O O O O Si O Si Si O O O Si O O Si O Si O Si O O O O Si O O Si O Si O O O O Si O O Si O O Si Si O O Si Si O Si Si O O O O Hf O O O O O O O O O Hf Hf O Hf Hf O O Hf O Hf O O O Hf O Hf Hf O O O O O O Hf Hf O O O Hf Hf O O Hf O Hf O O Hf O O O Hf O O O O Hf Hf O Hf O O O Hf O O O O Hf Hf Tl O O O O O O O O Tl Tl Nb Nb O O O O Tl Nb Nb", "tags": "10001001100001100100101100100110101011111001100111110011100001001111001122121112221222121112211211212121222122111212121122221221111222112111212111111111111111111111", "positions_angstrom": [[6.348, 9.035, 9.697], [10.329, 9.98, 5.234], [3.38, 1.358, 5.937], [6.757, 5.049, 8.131], [0.703, 9.661, 9.774], [6.169, 8.656, 5.434], [4.841, 9.188, 7.616], [2.799, 8.093, 10.769], [4.394, 4.842, 12.202], [3.032, 5.545, 5.009], [8.821, 7.913, 5.31], [7.364, 7.682, 5.977], [7.902, 3.769, 6.162], [8.047, 7.011, 9.99], [5.506, 2.877, 13.6], [0.332, 0.782, 6.052], [10.494, 8.426, 7.342], [4.09, 2.091, 8.966], [10.331, 9.633, 8.431], [9.469, 2.91, 8.158], [0.316, 2.574, 10.465], [4.723, 3.605, 8.758], [4.888, 6.006, 9.882], [5.102, 0.852, 9.359], [10.488, 4.592, 6.454], [1.016, 7.548, 5.043], [10.209, 3.626, 9.414], [3.54, 8.05, 5.671], [9.413, 3.357, 6.597], [4.852, 6.249, 11.499], [8.968, 10.032, 16.458], [0.295, 0.471, 7.656], [2.932, 2.246, 10.084], [10.304, 8.426, 5.712], [2.054, 7.018, 9.909], [1.853, 0.997, 5.616], [0.693, 9.839, 11.4], [6.232, 6.762, 12.135], [2.013, 3.196, 14.083], [5.624, 5.443, 14.447], [1.731, 2.148, 11.157], [9.912, 2.078, 5.73], [6.963, 6.157, 5.673], [6.802, 4.543, 10.576], [0.955, 4.528, 8.916], [3.625, 4.202, 5.775], [1.872, 6.428, 7.174], [1.755, 8.715, 11.896], [7.674, 8.314, 9.09], [3.691, 9.241, 10.009], [5.74, 4.737, 9.337], [1.519, 0.692, 11.738], [3.558, 1.579, 7.544], [3.666, 2.724, 5.085], [3.348, 4.038, 14.506], [4.967, 9.714, 9.152], [3.804, 7.392, 11.869], [4.324, 0.111, 5.47], [2.386, 6.914, 5.69], [5.187, 4.408, 6.142], [7.48, 7.823, 7.576], [8.091, 5.571, 10.765], [4.714, 9.126, 6.015], [2.556, 3.998, 6.998], [9.804, 9.748, 12.159], [5.608, 1.836, 14.837], [4.734, 4.319, 13.697], [2.053, 3.063, 12.461], [6.7, 4.818, 6.519], [1.29, 4.928, 7.41], [9.283, 4.698, 10.128], [8.801, 9.495, 9.01], [5.612, 5.892, 23.586], [0.362, 8.646, 21.825], [2.059, 3.454, 18.412], [0.353, 5.918, 21.634], [1.873, 1.832, 14.926], [7.574, 2.18, 18.007], [9.132, 4.77, 19.965], [3.866, 8.648, 21.814], [3.864, 0.673, 21.628], [5.612, 0.642, 23.581], [5.523, 8.347, 16.164], [2.109, 5.894, 23.58], [9.114, 9.766, 22.123], [7.36, 1.929, 23.218], [5.658, 4.798, 19.924], [7.361, 7.178, 23.216], [0.381, 0.957, 19.576], [3.246, 1.923, 17.644], [7.436, 7.829, 18.012], [3.862, 1.931, 23.212], [3.86, 3.397, 21.823], [3.84, 0.832, 19.502], [5.603, 10.086, 20.006], [9.112, 8.331, 23.65], [3.767, 7.467, 17.876], [7.229, 0.858, 19.583], [5.61, 8.333, 23.637], [3.871, 6.102, 19.461], [3.861, 7.183, 23.207], [3.961, 10.025, 17.917], [5.609, 3.083, 23.647], [2.123, 4.757, 19.977], [0.358, 3.394, 21.822], [9.109, 5.889, 23.586], [7.368, 8.643, 21.825], [9.276, 8.73, 18.246], [9.107, 4.513, 22.116], [9.108, 3.081, 23.643], [5.585, 7.272, 19.497], [2.111, 7.246, 19.726], [7.374, 6.227, 19.475], [2.108, 4.514, 22.116], [9.173, 7.277, 19.732], [2.115, 8.332, 23.637], [2.092, 8.72, 18.225], [9.115, 0.64, 23.594], [9.207, 3.46, 18.398], [0.377, 7.533, 17.862], [2.109, 3.082, 23.642], [2.115, 9.765, 22.112], [7.367, 0.667, 21.638], [3.863, 5.918, 21.63], [8.99, 2.704, 13.164], [0.36, 1.929, 23.214], [2.116, 0.641, 23.579], [8.548, 5.762, 12.306], [2.227, 9.995, 19.939], [9.045, 2.501, 16.113], [5.727, 3.589, 18.096], [5.612, 4.514, 22.117], [7.358, 3.39, 21.823], [0.358, 7.18, 23.214], [9.129, 2.057, 19.865], [0.744, 4.124, 14.508], [7.359, 5.917, 21.634], [0.388, 6.156, 19.484], [4.454, 0.725, 14.89], [0.425, 10.024, 18.222], [0.357, 0.671, 21.634], [2.141, 9.353, 16.212], [5.618, 9.766, 22.112], [2.947, 0.626, 16.117], [1.014, 5.878, 11.659], [5.76, 2.631, 16.242], [2.147, 2.08, 19.903], [7.767, 7.866, 14.333], [6.741, 10.418, 17.736], [8.348, 5.092, 14.865], [0.399, 4.74, 18.012], [3.889, 4.553, 18.025], [8.899, 10.009, 19.826], [3.455, 7.403, 14.976], [10.259, 8.526, 14.302], [9.41, 3.603, 14.589], [7.825, 0.918, 16.417], [7.004, 0.947, 14.719], [5.478, 2.115, 19.435], [7.416, 4.762, 18.008], [0.397, 2.278, 18.037], [7.886, 0.698, 11.754], [7.286, 6.316, 13.72], [5.525, 8.608, 17.877]]}, "run_times": ["melt and quench of 2 cells with the learned potential PET-MAD, 64 runs (164 atoms): 2,164 to 11,485 s each on 4 vCPUs (AMD EPYC, Intel Xeon).", "r²SCAN relaxation, 126 runs (164 atoms): 118 to 1,470 s each on 16 vCPUs (AMD EPYC, Intel Xeon).", "HSE06 single point, 4 runs (164 atoms): 446 to 1,003 s each on 16 vCPUs (AMD EPYC, Intel Xeon)."]}